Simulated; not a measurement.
{"formula": "AgScCr2O8·2H2O", "space_group": "P-1", "property": "infrared spectrum", "method": {"name": "r²SCAN, from the harmonic vibrations at Γ and the Born charges", "program": "dft", "known_error": "In our tests of r²SCAN on 200 measured infrared and Raman lines of 41 crystals, half of the frequencies were within 1.6% and nine in ten within 7%, soft ones worst, but no intensity was compared with a measurement."}, "notes": ["By symmetry, the optical modes are 24Ag, seen in Raman spectra alone; and 27Au, seen in infrared spectra alone.", "Only a few kinds of bond are examined in naming a mode's motion, so it may also stretch others.", "The lines are at their harmonic, transverse frequencies. Stability away from Γ wasn't calculated. Intensities are areas, averaged over directions and for a mole of the formula as it's written. A relative one has the largest as 100, and is null where symmetry forbids the line. Only the main shares of the kinetic energy are given.", "Harmonic stretches of bonds to H lie several per cent above the real ones.", "The remaining notes are on the crystal's structure and ground state.", "The gap in r²SCAN is typically 20 to 30% too narrow, by our tests."], "structure": {"cell": {"a": 5.585, "b": 6.04, "c": 7.32, "alpha": 110.95, "beta": 90.16, "gamma": 117.43}, "sites": [["Ag", "1a", 0, 0, 0], ["Sc", "1b", 0, 0, 0.5], ["Cr", "2i", 0.3647, 0.7627, 0.1825], ["O", "2i", 0.1744, 0.9201, 0.2474], ["O", "2i", 0.2196, 0.4201, 0.5613], ["O", "2i", 0.2153, 0.4786, 0.2118], ["O", "2i", 0.319, 0.0367, 0.6759], ["O", "2i", 0.3883, 0.7025, 0.9539], ["H", "2i", 0.2415, 0.493, 0.459], ["H", "2i", 0.2938, 0.5633, 0.697]], "relaxed_in": "r²SCAN", "starting_structure": "a measured one from the Crystallography Open Database"}, "values": {"infrared_active_lines": 27, "strongest_line_cm-1": 3464, "its_intensity_km_per_mol": 6327, "total_intensity_km_per_mol": 20859, "highest_polar_longitudinal_frequency_cm-1": 3527, "lines": [{"frequency_cm-1": 59, "symmetry": "Au", "relative_intensity": 0, "raman_active": false, "kinetic_energy": "Ag 74%"}, {"frequency_cm-1": 68, "symmetry": "Ag", "relative_intensity": null, "raman_active": true, "kinetic_energy": "O 75%, Cr 24%"}, {"frequency_cm-1": 76, "symmetry": "Au", "relative_intensity": 0, "raman_active": false, "kinetic_energy": "Ag 52%, O 39%"}, {"frequency_cm-1": 96, "symmetry": "Au", "relative_intensity": 0, "raman_active": false, "kinetic_energy": "O 59%, Ag 34%"}, {"frequency_cm-1": 101, "symmetry": "Ag", "relative_intensity": null, "raman_active": true, "kinetic_energy": "O 63%, Cr 37%"}, {"frequency_cm-1": 112, "symmetry": "Au", "relative_intensity": 0, "raman_active": false, "kinetic_energy": "O 92%"}, {"frequency_cm-1": 116, "symmetry": "Au", "relative_intensity": 0, "raman_active": false, "kinetic_energy": "O 56%, Ag 28%"}, {"frequency_cm-1": 122, "symmetry": "Ag", "relative_intensity": null, "raman_active": true, "kinetic_energy": "O 80%, Cr 19%"}, {"frequency_cm-1": 126, "symmetry": "Au", "relative_intensity": 0, "raman_active": false, "kinetic_energy": "O 63%, Sc 21%"}, {"frequency_cm-1": 136, "symmetry": "Ag", "relative_intensity": null, "raman_active": true, "kinetic_energy": "O 93%"}, {"frequency_cm-1": 154, "symmetry": "Au", "relative_intensity": 2, "raman_active": false, "kinetic_energy": "O 58%, Sc 25%"}, {"frequency_cm-1": 162, "symmetry": "Ag", "relative_intensity": null, "raman_active": true, "kinetic_energy": "O 83%"}, {"frequency_cm-1": 180, "symmetry": "Ag", "relative_intensity": null, "raman_active": true, "kinetic_energy": "O 86%"}, {"frequency_cm-1": 190, "symmetry": "Au", "relative_intensity": 1, "raman_active": false, "kinetic_energy": "O 67%"}, {"frequency_cm-1": 201, "symmetry": "Au", "relative_intensity": 4, "raman_active": false, "kinetic_energy": "O 70%, H 18%", "motion": "shifts H₂O groups"}, {"frequency_cm-1": 201, "symmetry": "Ag", "relative_intensity": null, "raman_active": true, "kinetic_energy": "O 85%"}, {"frequency_cm-1": 230, "symmetry": "Ag", "relative_intensity": null, "raman_active": true, "kinetic_energy": "O 67%, Cr 22%"}, {"frequency_cm-1": 253, "symmetry": "Au", "relative_intensity": 17, "raman_active": false, "kinetic_energy": "Sc 62%, O 34%"}, {"frequency_cm-1": 288, "symmetry": "Au", "relative_intensity": 12, "raman_active": false, "kinetic_energy": "Sc 50%, O 30%"}, {"frequency_cm-1": 318, "symmetry": "Au", "relative_intensity": 6, "raman_active": false, "kinetic_energy": "H 81%", "motion": "turns H₂O groups"}, {"frequency_cm-1": 336, "symmetry": "Au", "relative_intensity": 0, "raman_active": false, "kinetic_energy": "O 87%"}, {"frequency_cm-1": 341, "symmetry": "Ag", "relative_intensity": null, "raman_active": true, "kinetic_energy": "O 94%"}, {"frequency_cm-1": 357, "symmetry": "Ag", "relative_intensity": null, "raman_active": true, "kinetic_energy": "O 97%"}, {"frequency_cm-1": 361, "symmetry": "Au", "relative_intensity": 1, "raman_active": false, "kinetic_energy": "O 80%"}, {"frequency_cm-1": 383, "symmetry": "Au", "relative_intensity": 1, "raman_active": false, "kinetic_energy": "O 85%"}, {"frequency_cm-1": 390, "symmetry": "Ag", "relative_intensity": null, "raman_active": true, "kinetic_energy": "O 78%, Cr 21%"}, {"frequency_cm-1": 401, "symmetry": "Ag", "relative_intensity": null, "raman_active": true, "kinetic_energy": "O 84%"}, {"frequency_cm-1": 403, "symmetry": "Au", "relative_intensity": 5, "raman_active": false, "kinetic_energy": "O 71%, Cr 16%"}, {"frequency_cm-1": 421, "symmetry": "Ag", "relative_intensity": null, "raman_active": true, "kinetic_energy": "O 91%"}, {"frequency_cm-1": 427, "symmetry": "Au", "relative_intensity": 8, "raman_active": false, "kinetic_energy": "O 83%"}, {"frequency_cm-1": 441, "symmetry": "Ag", "relative_intensity": null, "raman_active": true, "kinetic_energy": "O 82%"}, {"frequency_cm-1": 470, "symmetry": "Au", "relative_intensity": 3, "raman_active": false, "kinetic_energy": "O 54%, Sc 38%", "motion": "shifts H₂O groups"}, {"frequency_cm-1": 541, "symmetry": "Ag", "relative_intensity": null, "raman_active": true, "kinetic_energy": "H 94%", "motion": "turns H₂O groups"}, {"frequency_cm-1": 625, "symmetry": "Ag", "relative_intensity": null, "raman_active": true, "kinetic_energy": "H 90%", "motion": "turns H₂O groups"}, {"frequency_cm-1": 626, "symmetry": "Au", "relative_intensity": 4, "raman_active": false, "kinetic_energy": "H 93%", "motion": "turns H₂O groups"}, {"frequency_cm-1": 676, "symmetry": "Au", "relative_intensity": 19, "raman_active": false, "kinetic_energy": "H 85%", "motion": "turns H₂O groups"}, {"frequency_cm-1": 682, "symmetry": "Ag", "relative_intensity": null, "raman_active": true, "kinetic_energy": "H 83%", "motion": "turns H₂O groups"}, {"frequency_cm-1": 786, "symmetry": "Au", "relative_intensity": 47, "raman_active": false, "kinetic_energy": "O 65%, Cr 34%", "motion": "stretches Cr–O"}, {"frequency_cm-1": 796, "symmetry": "Ag", "relative_intensity": null, "raman_active": true, "kinetic_energy": "O 65%, Cr 32%", "motion": "stretches Cr–O"}, {"frequency_cm-1": 854, "symmetry": "Au", "relative_intensity": 35, "raman_active": false, "kinetic_energy": "O 78%, Cr 22%", "motion": "stretches Cr–O"}, {"frequency_cm-1": 907, "symmetry": "Ag", "relative_intensity": null, "raman_active": true, "kinetic_energy": "O 81%, Cr 18%", "motion": "stretches Cr–O"}, {"frequency_cm-1": 926, "symmetry": "Ag", "relative_intensity": null, "raman_active": true, "kinetic_energy": "O 80%, Cr 18%", "motion": "stretches Cr–O"}, {"frequency_cm-1": 935, "symmetry": "Au", "relative_intensity": 11, "raman_active": false, "kinetic_energy": "O 81%, Cr 18%", "motion": "stretches Cr–O"}, {"frequency_cm-1": 990, "symmetry": "Ag", "relative_intensity": null, "raman_active": true, "kinetic_energy": "O 69%, Cr 30%", "motion": "stretches Cr–O"}, {"frequency_cm-1": 993, "symmetry": "Au", "relative_intensity": 15, "raman_active": false, "kinetic_energy": "O 70%, Cr 28%", "motion": "stretches Cr–O"}, {"frequency_cm-1": 1547, "symmetry": "Ag", "relative_intensity": null, "raman_active": true, "kinetic_energy": "H 92%", "motion": "bends H₂O groups"}, {"frequency_cm-1": 1551, "symmetry": "Au", "relative_intensity": 2, "raman_active": false, "kinetic_energy": "H 93%", "motion": "bends H₂O groups"}, {"frequency_cm-1": 3405, "symmetry": "Au", "relative_intensity": 34, "raman_active": false, "kinetic_energy": "H 96%", "motion": "stretches O–H symmetrically"}, {"frequency_cm-1": 3416, "symmetry": "Ag", "relative_intensity": null, "raman_active": true, "kinetic_energy": "H 96%", "motion": "stretches O–H symmetrically"}, {"frequency_cm-1": 3461, "symmetry": "Ag", "relative_intensity": null, "raman_active": true, "kinetic_energy": "H 92%", "motion": "stretches O–H antisymmetrically"}, {"frequency_cm-1": 3464, "symmetry": "Au", "relative_intensity": 100, "raman_active": false, "kinetic_energy": "H 92%", "motion": "stretches O–H antisymmetrically"}]}, "ground_state": {"method": "r²SCAN", "program": "dft", "energy_above_hull_meV_per_atom": 0, "magnetic_order": "none"}, "notes_on_the_results": {"notes": ["The Born charges, as means over directions and each element's atoms, are 1.27 for Ag, 4.78 for Sc, 3.40 for Cr, −1.58 for O and 0.75 for H. A line's dipole needn't follow from the mean Born charges, since their principal values run from 2.98 to 6.15 for Sc, from 2.74 to 4.13 for Cr, from −4.73 to −0.42 for O and from 0.29 to 1.51 for H."]}, "run_times": {"this_property": ["r²SCAN DFPT Γ-point phonons, permittivity and Born charges with their ground state (18 atoms, 80 k-points, further k-points of its own for the field's response): 53 s on 16 vCPUs (AMD EPYC)."]}}